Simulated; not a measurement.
{"formula": "La2AgAl3", "space_group": "P6_3/mmc", "property": "orbital make-up of the electronic states", "method": {"name": "r²SCAN, with Löwdin's projections of the states", "program": "our DFT code", "known_error": "In our tests on 61 crystals, our DFT code and VASP agreed within 0.05 eV on a centre and 1 point on a share nine times in ten, but another choice of orbitals often changes a share by 10 to 60% of itself, and typically moves a centre by 0.1 eV, or by 0.3 for an early metal's d and 0.7 for a metal's p."}, "notes": ["Our DFT code projects the states on free atoms' orbitals, made orthogonal by Löwdin's method, and our own script averages over energy, so counts and shares are approximate.", "A shell's centre is the mean energy of the middle 80% of its filled states, over all its element's atoms, and its marks are the means around their 10% and 90% points. Its count includes its share of the bonds, so a formally empty shell has one too.", "Energies are from the Fermi level, and states are counted down to −12 eV, or −17 for La 5d and Al 3p. A shell may have gaps between its marks, so its centre is a mean and needn't be a level. Weight in a distant band can pull a mark far out, and the centre too.", "Densities of states are of both spins, and are converged to about 5%, except beside narrow peaks and in dips. Those at the Fermi level are averaged over about 0.1 eV, so beside a steep edge they take in its tail.", "The rest of the states lies in shells that aren't named, such as most elements' outer s, or in no orbital, as between the atoms. Most metals' empty p shells aren't projected on, so their neighbours' counts and shares take in part of that weight.", "The d shell of La is wide enough to take in part of the neighbours' states, so its weight in the filled states and at the Fermi level can be too high.", "The f shell of La is empty in the free atom, so its count is mixed in from other states, and its weight in the filled states and at the Fermi level depends much on the projection."], "values": {"filled_shells": {"La 5d": {"electrons_per_atom": 2.4, "centre_eV": -1.93, "lower_mark_eV": -5.6, "upper_mark_eV": -0.3}, "La 4f": {"electrons_per_atom": 0.2, "centre_eV": -1.29, "lower_mark_eV": -4.3, "upper_mark_eV": -0.2}, "Ag 4d": {"electrons_per_atom": 9.7, "centre_eV": -5.23, "lower_mark_eV": -5.9, "upper_mark_eV": -4.5}, "Al 3p": {"electrons_per_atom": 2.1, "centre_eV": -2.47, "lower_mark_eV": -6.2, "upper_mark_eV": -0.5}}, "states_at_the_fermi_level_per_eV_per_atom": 0.52, "mean_states_per_eV_per_atom_in_ranges_from_the_fermi_level": {"−1.5 to 0 eV": 0.63, "−0.3 to 0 eV": 0.61, "0 to 0.3 eV": 0.41, "0 to 1.5 eV": 0.55}, "shares_at_the_fermi_level_percent": {"La 5d": 52, "Al 3p": 28, "La 4f": 6, "Ag 4d": 3, "the rest": 13}, "states_at_the_fermi_level_per_eV_per_atom_of_its_element": {"La 5d": 0.8, "La 4f": 0.086, "Ag 4d": 0.079, "Al 3p": 0.29}}, "structure": {"cell": {"a": 5.849, "c": 9.058}, "sites": [["La", "4f", "1/3", "2/3", 0.0795], ["Ag", "2a", 0, 0, 0], ["Al", "6h", 0.8314, 0.6628, 0.25]], "relaxed_in": "r²SCAN", "starting_structure": "a calculated one from the Alexandria database"}, "ground_state": {"method": "r²SCAN", "program": "our DFT code", "energy_above_hull_meV_per_atom": 11, "magnetic_order": "none"}, "notes_on_the_results": {"notes": ["Within 1.5 eV of the Fermi level the density of states, per eV and atom and averaged over about 0.1 eV, is highest (0.97) at the upper end of that range. Within 1.5 eV of the Fermi level it is lowest (0.38) at +0.30 eV."]}, "run_times": {"this_property": ["Our DFT code, r²SCAN single point with density of states (12 atoms, 196 k-points, 1,352-point k-mesh for the density of states): 18 s on 16 vCPUs (AMD EPYC)."]}}